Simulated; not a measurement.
{"formula": "CoMn3N4", "space_group": "I-42m", "property": "magnetic ordering temperature, exchange couplings and magnons", "method": {"name": "r²SCAN linear response, with a classical Monte Carlo", "program": "The DFT code and UppASD 6.0.2"}, "notes": ["The spins are turned slightly, with all the electrons free to relax, and the energy is mapped on E = −Σ J e·e over pairs of unit vectors, so a positive J favours parallel spins.", "In a ferrimagnet the Curie–Weiss temperature describes only the susceptibility far above the transition, and says little about the transition itself.", "The Curie–Weiss temperature is much rougher than an ordering temperature, and can have the wrong sign where couplings compete.", "A coupling's neighbours are the number of such pairs that an atom of its first site has, on average.", "An element's sites are numbered as they come in the structure.", "The remaining notes are on the crystal's structure and ground state.", "r²SCAN can give a metal moments that are too large, or that the real one lacks, and can choose the wrong order.", "r²SCAN's large moments on Mn made several metals' volumes over 5% too large in our tests.", "r²SCAN puts the magnetic metals Cr, Fe and Co too low in energy beside many of their compounds, so this crystal's energy above the hull may be too high."], "values": {"curie_temperature_K": 970, "mean_field_temperature_K": 1510, "curie_weiss_temperature_K": -984, "model_keeps_the_order": true, "magnon_bandwidth_meV": null, "mean_spins_with_what_they_induce_μB": {"Co": 2.26, "Mn1": 3.37, "Mn2": 3.44}, "chief_couplings": [{"pair": "Co–Mn1", "distance_Å": 3.13, "neighbours": 4, "spins": "opposed", "J_meV": -56.5}, {"pair": "Co–Mn1", "distance_Å": 6.28, "neighbours": 8, "spins": "opposed", "J_meV": 4.5}, {"pair": "Mn2–Mn2", "distance_Å": 3.13, "neighbours": 4, "spins": "parallel", "J_meV": 5.6}, {"pair": "Mn2–Mn2", "distance_Å": 4.45, "neighbours": 2, "spins": "parallel", "J_meV": -6.8}, {"pair": "Co–Mn2", "distance_Å": 3.14, "neighbours": 8, "spins": "opposed", "J_meV": -61.2}, {"pair": "Mn1–Mn2", "distance_Å": 3.14, "neighbours": 8, "spins": "parallel", "J_meV": 4.9}, {"pair": "Co–Co", "distance_Å": 4.42, "neighbours": 4, "spins": "parallel", "J_meV": 9.4}]}, "structure": {"cell": {"a": 4.422, "c": 8.905}, "sites": [["Co", "2a", 0, 0, 0], ["Mn", "2b", 0, 0, 0.5], ["Mn", "4d", 0, 0.5, 0.25], ["N", "8i", 0.2526, 0.2526, 0.377]], "relaxed_in": "r²SCAN", "starting_structure": "a calculated one from the Alexandria database"}, "ground_state": {"method": "r²SCAN", "program": "dft", "energy_above_hull_meV_per_atom": 93, "magnetic_order": "ferrimagnetic"}, "notes_on_the_results": {"notes": ["In this calculation it is a metal.", "All of one atom's couplings add up to: Co +677, Mn1 +149, Mn2 +237 meV. In such a sum each counts as positive where it favours this order. The model fades them out between 12 and 24 Å, and each sum is of the faded ones, though the chief couplings are given whole. In the model, parallel spins lie 325 meV per spin above this order, with the structure held.", "This order isn't quite stable in the model, but cooling it in UppASD finds nothing that is lower by a thousandth of its energy. But the DFT code, with all the couplings that its k-mesh gives and none faded out, warned that the order is unstable. So it is doubtful that the order holds, though the model keeps it.", "Since this order isn't stable in the model, it has no magnons.", "The response is on a k-mesh of 1,024 points, with a smearing of 0.1 eV.", "A metal's distant couplings converge slowly. In our test on 142 metals of up to 16 atoms, by the force theorem, a k-mesh 1.5 times as fine, with the couplings faded out by 36 Å, changed the mean-field temperature by a median 1%. It changed those stiffnesses and magnon speeds that we would give as values by a median 3%, and one in ten by over 14%, and it reversed the order's stability against small turns in 9 of the metals."]}, "run_times": {"this_property": ["r²SCAN single point (8 atoms, 200 k-points, spin-polarised, light settings): 7 s on 4 vCPUs (AMD EPYC).", "r²SCAN single point with exchange couplings (8 atoms, 1,024 k-points, spin-polarised): 10 min on 4 vCPUs (Intel Xeon).", "UppASD, classical Heisenberg Monte Carlo temperature scan with the model's ground state (4 spins and 5,316 couplings per cell, supercells of some thousands of spins): 10 min on 4 vCPUs (AMD EPYC).", "Together these used 81 vCPU-minutes."]}}